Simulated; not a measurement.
{"formula": "BaPt4As6", "space_group": "C2/c", "property": "lattice thermal conductivity", "of": {"temperature_K": 300}, "method": {"name": "the phonons' Boltzmann equation with three-phonon, four-phonon and isotope scattering, and wave-like tunnelling between branches, on forces from r²SCAN", "program": "The DFT code, phono3py 4.13 and FourPhonon 1.3, with our own scripts for the force constants", "known_error": "In our test of r²SCAN near 300 K on 44 crystals that are bonded in three dimensions, it lay typically 13% above single crystals' measured values and 50% above polycrystals', and one in ten was off by a factor of 2."}, "notes": ["The crystal is taken as perfectly ordered, and any mixing of its elements on one kind of site, as in a solid solution, would usually lower the conductivity, and greatly if their masses differ widely.", "The conductivity is a mean over directions, for the perfect lattice as it is at 0 K, whether or not that survives to this temperature.", "The force constants were fitted to the forces in 70 randomly displaced supercells, with Born charges found by perturbation theory with r²SCAN.", "The strongest bonds set the cubic forces' share, which says little of a loosely held atom.", "The carriers' medians are weighted by the heat that each mode carries, and that of the free path needn't be the product of the other two. These medians follow whichever modes still carry the heat, so more scattering can raise them.", "Branches are counted from the lowest at each wavevector.", "The phonons' mesh has 250 wavevectors, and a listed mode's share of the heat is that of all its equivalent wavevectors together. The modes nearest Γ also stand for the longer waves that the mesh misses, so their shares, and those of the lowest frequencies, depend on the mesh.", "Tunnelling between branches is in the conductivity, and is left out of the shares of the heat and of the medians.", "The grains' walls are taken to scatter every phonon. The values by axis within one grain include tunnelling.", "An element's sites are numbered in the order in which the structure lists them.", "Wavevectors q are in the reciprocal axes of the conventional cell.", "The values leave out spin–orbit coupling."], "caution": "The crystal's structure or ground state is in some doubt; see the notes after the results.", "values": {"conductivity_W_per_m_K": 9.1, "conductivity_by_axis_W_per_m_K": {"a": 9.1, "b": 9.8, "c": 8.3}, "isotopically_pure_conductivity_W_per_m_K": 9.1, "conductivity_in_100_nm_grains_W_per_m_K": 4.6, "conductivity_by_axis_within_one_100_nm_grain_W_per_m_K": {"a": 4.9, "b": 4.9, "c": 3.9}, "frequency_below_which_heat_is_carried_in_100_nm_grains_cm-1": {"50%": 63, "90%": 129}, "percent_of_heat_by_the_lowest_three_branches_in_100_nm_grains": 44, "lattice_thermal_diffusivity_mm2_per_s": 4.7, "isochoric_heat_capacity_MJ_per_m3_K": 1.94, "heat_carriers": {"median_free_path_nm": 99, "median_speed_km_per_s": 2.1, "median_lifetime_ps": 39, "percent_of_heat_capacity_that_carries_half_the_heat": 0.91}, "frequency_below_which_heat_is_carried_cm-1": {"50%": 43, "90%": 94}, "percent_of_heat_by_frequency_cm-1": {"0 to 20": 8, "20 to 40": 35, "40 to 60": 26, "60 to 80": 14, "80 to 100": 9, "100 to 120": 2, "120 to 140": 2, "over 140": 5}, "percent_of_heat_by_branch": {"1": 23, "2": 21, "3": 20, "4": 6, "5": 5, "6": 3, "7 to 66": 22}, "modes_that_carry_the_most_heat": [{"branch": 3, "at": "q = (0, 1/5, 1/5)", "equivalent_wavevectors": 4, "frequency_cm-1": 40, "speed_km_per_s": 3.9, "lifetime_ps": 72, "percent_of_heat": 3.0}, {"branch": 3, "at": "q = (0, 1/5, 0)", "equivalent_wavevectors": 2, "frequency_cm-1": 36, "speed_km_per_s": 4.3, "lifetime_ps": 84, "percent_of_heat": 2.9}, {"branch": 3, "at": "q = (0, 0, 1/5)", "equivalent_wavevectors": 2, "frequency_cm-1": 26, "speed_km_per_s": 4.5, "lifetime_ps": 120, "percent_of_heat": 2.7}, {"branch": 1, "at": "q = (0, 0, 1/5)", "equivalent_wavevectors": 2, "frequency_cm-1": 11, "speed_km_per_s": 2.0, "lifetime_ps": 590, "percent_of_heat": 2.5}, {"branch": 3, "at": "q = (1/5, 0, 0)", "equivalent_wavevectors": 2, "frequency_cm-1": 33, "speed_km_per_s": 4.2, "lifetime_ps": 74, "percent_of_heat": 2.2}, {"branch": 1, "at": "q = (0, 1/5, 0)", "equivalent_wavevectors": 2, "frequency_cm-1": 16, "speed_km_per_s": 2.0, "lifetime_ps": 270, "percent_of_heat": 1.9}, {"branch": 1, "at": "q = (0, 1/5, 1/5)", "equivalent_wavevectors": 4, "frequency_cm-1": 26, "speed_km_per_s": 2.6, "lifetime_ps": 91, "percent_of_heat": 1.7}, {"branch": 2, "at": "q = (0, 0, 1/5)", "equivalent_wavevectors": 2, "frequency_cm-1": 12, "speed_km_per_s": 2.1, "lifetime_ps": 340, "percent_of_heat": 1.7}], "heat_capacity_weighted_anharmonic_linewidth_percent_of_frequency": 0.45, "cubic_forces_at_classical_thermal_displacements_percent_of_harmonic": 13, "four_phonon_percent_of_heat_carrying_phonons_scattering": 3, "tunnelling_percent_of_conductivity": 1}, "structure": {"cell": {"a": 8.756, "b": 8.383, "c": 12.067, "beta": 90.7}, "sites": [["Ba", "4e", 0, 0.1029, 0.25], ["Pt", "4a", 0, 0, 0], ["Pt", "4b", 0, 0.5, 0], ["Pt", "8f", 0.2144, 0.2071, 0.7503], ["As", "8f", 0.1143, 0.4787, 0.6916], ["As", "8f", 0.1319, 0.2461, 0.9458], ["As", "8f", 0.2496, 0.3722, 0.4447]], "relaxed_in": "r²SCAN", "starting_structure": "a calculated one from the Materials Project"}, "ground_state": {"method": "r²SCAN", "program": "dft", "energy_above_hull_meV_per_atom": 0, "magnetic_order": "none"}, "notes_on_the_results": {"notes": ["The conductivity would be 3% higher without four-phonon scattering, and unchanged in the relaxation-time approximation.", "Our own correction for the longest sound waves, which phono3py's mesh samples poorly, gives 14% of the conductivity.", "By the fitted force constants, the lowest optical mode at Γ is 46 cm⁻¹, with 51% of its kinetic energy on Pt (32% on Pt1 and 16% on Pt2), 27% on As (14% on As3 and 12% on As2) and 22% on Ba; and the lowest mode of the waves that double the cell, at q = (0, 0, 1/2), is 27 cm⁻¹, moving the atoms mostly along b, with 55% of its kinetic energy on Pt (26% on Pt3 and 17% on Pt1), 30% on As (11% on As3 and 11% on As2) and 15% on Ba. Under 40 cm⁻¹ the fit can be off by tens of cm⁻¹, and can hide a weak instability. A mode can be low because its atoms are heavy, so these shares needn't show which atom is held most loosely.", "A separate calculation of its harmonic spectrum, by frozen waves, found no imaginary mode at its own wavevectors.", "The remaining notes are on the crystal's structure and ground state.", "In r²SCAN, a gap as narrow as this crystal's is often half the real one, or less."]}, "run_times": {"this_property": ["Drawing of randomly displaced supercells: 2 s on 4 vCPUs (AMD EPYC).", "r²SCAN single point, 74 runs: from 15 s (66 atoms, 6 k-points) to 2.5 min (110 atoms, 2×2×2 k-mesh) on 16 vCPUs, summing to 52 min.", "r²SCAN DFPT permittivity and Born charges with their ground state (22 atoms, 96 k-points, further k-points of its own for the field's response): 7.9 min on 16 vCPUs (Intel Xeon).", "phono3py and FourPhonon, phonon Boltzmann transport with three-phonon scattering and randomly sampled four-phonon processes, after a fit of force constants to given forces (22 atoms, 250 three-phonon q-points): 5.5 min on 16 vCPUs (AMD EPYC).", "Together these used 18 vCPU-hours."]}}